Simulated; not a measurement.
{"formula": "CaAl2SiO6", "space_group": "Cc", "property": "band gap", "method": {"name": "HSE06, without phonons or spin–orbit coupling, but for the values that name the coupling", "program": "dft"}, "notes": ["Coordinates of k are in the reciprocal axes of the conventional cell."], "caution": "The crystal's structure or ground state is in some doubt; see the notes after the results.", "values": {"band_gap_eV": 6.65, "gap_type": "indirect", "valence_top_at": "zone-boundary point k = (1, 0, 0)", "conduction_bottom_at": "Γ", "least_direct_gap_eV": 6.74, "least_direct_gap_at": "Γ", "band_gap_with_spin_orbit_eV": 6.65}, "structure": {"cell": {"a": 9.631, "b": 8.632, "c": 5.268, "beta": 105.91}, "sites": [["Ca", "4a", 0, 0.1865, 0], ["Al", "4a", 0.0081, 0.4107, 0.5208], ["Al", "4a", 0.2971, 0.402, 0.9696], ["Si", "4a", 0.2223, 0.0963, 0.5419], ["O", "4a", 0.1065, 0.4266, 0.8833], ["O", "4a", 0.1402, 0.2575, 0.4626], ["O", "4a", 0.1625, 0.0111, 0.7714], ["O", "4a", 0.3736, 0.4742, 0.733], ["O", "4a", 0.3719, 0.2226, 0.0802], ["O", "4a", 0.3973, 0.0897, 0.634]], "relaxed_in": "r²SCAN", "starting_structure": "a calculated one from the Materials Project"}, "ground_state": {"method": "r²SCAN", "program": "dft", "energy_above_hull_meV_per_atom": 56, "band_gap_eV": 5.61, "magnetic_order": "none"}, "notes_on_the_results": {"notes": ["Spin–orbit coupling doesn't change the gap in r²SCAN on this structure, and so is taken not to change HSE06's.", "The remaining notes are on the crystal's structure and ground state.", "Another structure of this formula, one from the Materials Project in space group C2, lies 36 meV per atom below the crystal."], "on_the_method": {"known_error": "In our tests on 19 crystals other than halides to which it gave over 6 eV, HSE06 missed the measured gap, mostly an edge of absorption, by 0.65 eV on average, and was usually too narrow."}}, "run_times": {"this_property": ["HSE06 single point with band energies (20 atoms, 30 k-points, bands at 1 k-point): 47 s on 16 vCPUs (Intel Xeon).", "r²SCAN+SOC single point with band energies (20 atoms, 45 k-points, with a search for the band edges over many further k-points): 5.7 min on 16 vCPUs (Intel Xeon).", "Together these used 1.7 vCPU-hours.", "Of these, the runs added for a study of the band edges with spin–orbit coupling (methods run: r²SCAN+SOC) used 91 vCPU-minutes.", "A calculation may also rest on runs that weren't added for it."]}}